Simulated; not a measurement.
{"formula": "PdCr2Te6", "space_group": "P-31m", "property": "band gap", "method": {"name": "HSE06, without phonons or spin–orbit coupling", "program": "dft", "known_error": "In our tests HSE06 left no gap in two magnets that are measured to have one of about 1 eV or more."}, "notes": ["The calculation keeps the crystal's symmetry, so it could miss a gap that needs orbitals or charges to order, or atoms to pair.", "The remaining notes are on the crystal's structure and ground state.", "r²SCAN+rVV10 can give a metal moments that are too large, or that the real one lacks, and can choose the wrong order."], "structure": {"cell": {"a": 6.815, "c": 5.756}, "sites": [["Pd", "1a", 0, 0, 0], ["Cr", "2c", "1/3", "2/3", 0], ["Te", "6k", 0.3348, 0, 0.2548]], "relaxed_in": "r²SCAN+rVV10", "starting_structure": "a calculated one from the Alexandria database"}, "values": {"band_gap_eV": 0.0}, "ground_state": {"method": "r²SCAN+rVV10", "program": "dft", "energy_above_hull_meV_per_atom": 26, "band_gap_eV": 0.0, "band_gap_with_spin_orbit_eV": 0.0, "magnetic_order": "antiferromagnetic"}, "run_times": {"this_property": ["HSE06 single point with band energies, 2 runs (18 atoms, 48 k-points, bands at 9 k-points, spin-polarised): 1.7 min each on 32 vCPUs (AMD EPYC).", "PBEsol+U single point, 6 runs (18 atoms, 12 k-points, spin-polarised): 8 to 15 s each on 4 vCPUs (AMD EPYC), summing to 74 s.", "PBEsol+U search for the lowest filling of the orbitals (18 atoms, 12 k-points, spin-polarised, light settings): 8 s on 4 vCPUs (AMD EPYC).", "Together these used 1.9 vCPU-hours."]}}